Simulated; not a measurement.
{"formula": "Ba2Au15Sn2", "space_group": "R-3m", "property": "optical response and colour of a metal", "method": {"name": "r²SCAN", "program": "dft", "known_error": "In our tests on 21 metals, its reflectance near 633 nm missed the measured one by 4 percentage points in the median, but by 19 to 28 in copper, TiN and AuAl₂, and in an earlier test by 38 in VN."}, "notes": ["The spectrum is that of independent particles, without local fields or spin–orbit coupling. The free electrons' damping isn't calculated, but taken as 0.1 eV. The transitions between bands are smeared by 0.1 eV, and their lifetimes, which would smooth peaks and dips, are left out.", "A reflectance is a flat surface's at normal incidence, and the colour is that of its mirror reflection in daylight. They and ε are means over polarisations. The film is free-standing and has that mean ε, and the sunlight is AM1.5G. The sphere is far smaller than the wavelength, and a value for a range is a mean over photon energy.", "r²SCAN puts the filled d bands of Au too high, so any transitions from them begin too low, in a true metal by some tenths of an eV.", "The lowest plasmon is taken as the first energy at which ε₁ rises through zero with an ε₂ under 2, or under 5 if that zero is sharp."], "values": {"unscreened_plasma_energy_of_free_electrons_eV": 3.78, "least_unscreened_plasma_energy_over_polarisations_eV": 3.1, "polarisation_of_plasmon_and_onset": "along c", "lowest_plasmon_eV": null, "interband_onset_eV": null, "reflectance_percent": {"450 nm": 49, "550 nm": 54, "633 nm": 66, "650 nm": 67}, "permittivity_at_633_nm": {"ε1": -8.6, "ε2": 13}, "interband_ε2": {"0.5 eV": 103, "0.75 eV": 59, "1 eV": 43, "1.25 eV": 27, "1.5 eV": 19, "2 eV": 12, "3 eV": 9.7, "5 eV": 5.5}, "plasmonic_quality_−ε1/ε2_at_633_nm": 0.68, "colour_CIELAB": {"L*": 80, "a*": 6, "b*": 7, "C*": 9}, "sunlight_absorbed_by_an_opaque_piece_percent": 34, "daylight_through_a_10_nm_film_percent": 36, "width_of_hyperbolic_range_eV": 0.0, "absorption_of_a_small_sphere_in_water_um2_per_um3": {"400 to 700 nm": 23, "700 to 1350 nm": 4.2}, "mean_interband_ε2_from_800_to_2500_nm": 45}, "structure": {"cell": {"a": 9.968, "c": 13.97}, "sites": [["Ba", "6c", 0, 0, 0.3485], ["Au", "9d", 0.5, 0, 0.5], ["Au", "18f", 0.3207, 0, 0], ["Au", "18h", 0.1656, 0.8344, 0.4938], ["Sn", "6c", 0, 0, 0.0997]], "relaxed_in": "r²SCAN", "starting_structure": "a calculated one from the Alexandria database"}, "ground_state": {"method": "r²SCAN", "program": "dft", "energy_above_hull_meV_per_atom": 30, "magnetic_order": "none"}, "notes_on_the_results": {"notes": ["The free electrons' plasma energy is 3.78 eV (3.1 across c and 4.9 along c). The plasmon is given for light polarised along c, where the crystal conducts best. That polarisation's ε₁ first rises through zero at 6.09 eV, but with an ε₂ of 3.5 that is too damped to count as a plasmon. With such a loss a zero counts only if its width is under a fifth of its energy, and this one's width is 2.40 eV. That polarisation has no plasmon up to 21 eV.", "For light polarised along c, the ε₂ of the transitions between bands is already over 1 at 0.3 eV, the lowest energy that is looked at, so no onset is given.", "At 633 nm, by axis, ε is −7.0 + 16i across c and −12 + 6.7i along c. Depending on the polarisation, it reflects 60% across c and 77% along c, a contrast of 17 points.", "The absorption of a small sphere of it in water has no strong, clear peak between 0.5 and 5 eV, but rises to 81 μm² per μm³ by 5 eV. The sphere's plasmon needs ε₁ near −3.5 and a small ε₂.", "From 6.09 eV to 6.78 eV, ε₁ is negative for one polarisation and positive for another. But to count as hyperbolic it has to be larger in size than ε₂ in both, and no such range is 0.05 eV wide. Within that stretch it comes nearest at 6.30 eV, where ε is −0.45 + 3.6i across c and 0.44 + 3.6i along c."]}, "run_times": {"this_property": ["r²SCAN single point with independent-particle optics (19 atoms, 175 k-points, 291 bands, k·p interpolation between the k-points): 1.9 min on 16 vCPUs (Intel Xeon)."]}}